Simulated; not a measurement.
{"formula": "Sr3Fe2O7", "space_group": "I4/mmm", "property": "Bader charges", "method": {"name": "r²SCAN+U (U = 2.5 eV on Fe), with Bader's analysis of the density", "program": "our DFT code", "known_error": "In our tests on over 100 crystals, our DFT code's and VASP's mean charges of an element differed by 0.01 e in the median, and by about 0.3 e at most, in perchlorates, where our DFT code's match a calculation with all the electrons."}, "notes": ["Sites are numbered by element in the order of the structure's list, and are given only where an element's atoms differ by 0.05 e or more.", "A Bader charge is not an oxidation state: in a salt it's usually smaller, and in an alloy it also counts how the atoms share the space.", "Our own script averages the atoms' charges, and gives any maximum of the density on a bond between two like atoms of a non-metal or metalloid to those atoms.", "Electrons between the atoms, as in an electride, count as an atom's unless the density has a maximum there.", "The remaining notes are on the crystal's structure and ground state.", "r²SCAN+U can choose the wrong magnetic order, or give one to a crystal that really has none."], "caution": "The crystal's structure or ground state is in some doubt; see the notes after the results.", "values": {"mean_charges_e": {"Sr": 1.61, "Fe": 1.95, "O": -1.25}, "charges_of_unlike_sites_e": {"O1": -1.2, "O2": -1.32, "O3": -1.22}, "mean_basin_volumes_Å3": {"Sr": 15.7, "Fe": 6.7, "O": 12.7}}, "structure": {"cell": {"a": 3.847, "c": 20.171}, "sites": [["Sr", "2a", 0, 0, 0], ["Sr", "4e", 0, 0, 0.1833], ["Fe", "4e", 0, 0, 0.4031], ["O", "2b", 0, 0, 0.5], ["O", "4e", 0, 0, 0.307], ["O", "8g", 0, 0.5, 0.0955]], "relaxed_in": "r²SCAN+U (U = 2.5 eV on Fe)", "starting_structure": "a calculated one from the Materials Project"}, "ground_state": {"method": "r²SCAN+U", "program": "our DFT code", "energy_above_hull_meV_per_atom": 0, "magnetic_order": "ferromagnetic", "kind_of_order_is_decided_in_this_method": false}, "notes_on_the_results": {"notes": ["The remaining notes are on the crystal's structure and ground state.", "The magnetic order is undecided, since the lowest states are too close to rank with confidence.", "The Fe ions lie on a symmetry axis and, by a rough count from the net moment, may have their d level partly filled, and no run started from a Jahn–Teller distortion that alternates from ion to ion. So r²SCAN+U could have missed a gap that needs such a distortion, or an order of the orbitals or charges.", "The crystal comes out as a metal with its U, which suits insulators: a U favours moments, and an order of charges or orbitals that would open a gap can be missed."]}, "run_times": {"this_property": ["Our DFT code, r²SCAN+U single point with Bader charges (12 atoms, 784 k-points, spin-polarised): 15 s on 16 vCPUs (AMD EPYC)."]}}